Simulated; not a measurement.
{"formula": "Rb5Hg2F12", "space_group": "C2/m", "property": "relaxed structure and formation energy", "method": {"name": "r²SCAN", "program": "dft", "known_error": "On oxides and halides in our tests, it missed measured formation enthalpies by 0.07 eV per atom and volumes by 1% on average. Its competing phases and elements may have used any of our builds. Put on one zero, their energies agreed within 0.13 meV per atom in nine of ten, but about one magnetic run in fifty ended in another state."}, "notes": ["The values with spin–orbit coupling rest on a further run, with no atom moved and the spins started along c. All the others leave it out.", "The hull is built from a list of measured and predicted phases of these elements, in the same method. Most of those were relaxed by a learned potential and then loosely by DFT, which in a few left the potential's cell as it was.", "A label such as Rb1 counts that element's sites, in the structure's order.", "The formation energy is relative to bcc Rb, solid Hg and F₂ molecules.", "Our list of phases has no other structure of this formula, so none was compared.", "Without a U, r²SCAN can turn an insulating oxide or halide with moments into a metal.", "r²SCAN can give a metal moments that are too large, or that the real one lacks, and can choose the wrong order."], "caution": "Some of these results are doubtful; see the notes after them.", "structure": {"cell": {"a": 13.373, "b": 7.28, "c": 7.936, "beta": 92.97}, "sites": [["Rb", "2a", 0, 0, 0], ["Rb", "4i", 0.2591, 0, 0.7374], ["Rb", "4i", 0.2786, 0, 0.2609], ["Hg", "4h", 0, 0.2488, 0.5], ["F", "4i", 0.0353, 0, 0.6787], ["F", "4i", 0.4877, 0, 0.3168], ["F", "8j", 0.1551, 0.2443, 0.4752], ["F", "8j", 0.1775, 0.2316, 0.0022]], "relaxed_in": "r²SCAN", "before_relaxation": {"source": "a calculated one from the Alexandria database", "space_group": "C2/m", "cell": {"a": 13.487, "b": 7.444, "c": 8.096, "beta": 92.28}, "sites": [["Rb", "2a", 0, 0, 0], ["Rb", "4i", 0.2698, 0, 0.7427], ["Rb", "4i", 0.2833, 0, 0.2467], ["Hg", "4h", 0, 0.2492, 0.5], ["F", "4i", 0.0205, 0, 0.677], ["F", "4i", 0.4958, 0, 0.3178], ["F", "8j", 0.1571, 0.248, 0.492], ["F", "8j", 0.1738, 0.2302, 0.0037]]}}, "values": {"formation_energy_eV_per_atom": -2.101, "energy_above_hull_meV_per_atom": 72, "cohesive_energy_eV_per_atom": 2.9, "band_gap_eV": 0.0, "states_at_fermi_level_per_eV_per_atom": 0.2, "unenhanced_sommerfeld_coefficient_mJ_per_K2_per_mol_of_atoms": 0.47, "density_g_per_cm3": 4.55, "volume_Å3_per_atom": 20.3, "magnetic_order": "ferromagnetic", "kind_of_order_is_decided_in_this_method": false, "net_moment_μB_per_formula_unit": 3.0, "formation_energy_with_spin_orbit_eV_per_atom": -2.101, "band_gap_with_spin_orbit_eV": 0.0, "states_at_fermi_level_with_spin_orbit_per_eV_per_atom": 0.22, "dimensions_of_bonding": 3, "is_polar": false, "nearest_neighbours_Å": {"F–F": 1.96, "Hg–F": 2.09, "Rb–F": 2.62}, "neighbours": {"Rb1": "6 F (2 at 2.62 and 4 at 2.91 Å)", "Rb2": "10 F (9 at 2.80 to 3.02 and 1 at 3.44 Å)", "Rb3": "9 F at 2.81 to 3.01 Å", "Hg": "6 F (2 at 2.09, 2 at 2.33 and 2 at 2.34 Å)", "F1": "2 Hg at 2.33 Å (102° apart) and 2 Rb at 2.62 and 3.00 Å", "F2": "2 Hg at 2.34 Å (103° apart) and 2 Rb at 2.81 and 3.44 Å", "F3": "1 Hg at 2.09 Å and 4 Rb at 2.80 to 3.02 Å", "F4": "1 F at 1.96 Å and 5 Rb at 2.91 to 2.95 Å"}, "shortest_distances_of_other_pairs_Å": {"Hg–Hg": 3.62, "Rb–Rb": 3.67, "Rb–Hg": 3.89}, "lowest_mixture_of_other_formulas": [{"formula": "Rb2HgF6", "space_group": "P-3m1", "share_of_atoms": 0.711, "formation_energy_eV_per_atom": -2.011, "structure_is_from": "OQMD"}, {"formula": "Rb4HgF6", "space_group": "R-3c", "share_of_atoms": 0.289, "formation_energy_eV_per_atom": -2.569, "structure_is_from": "Alexandria"}], "energy_above_that_mixture_meV_per_atom": 72}, "notes_on_the_results": {"notes": ["DFT reaches this structure both by itself and after a learned potential has taken the relaxation's first steps. No distortion of lower symmetry was looked for, except any that an order of spins or orbitals brings, so the crystal may be unstable against one.", "The states at the Fermi level are averaged over about 0.1 eV. Its bands overlap so little that this average may be what gives it most of them, so they and the Sommerfeld coefficient are only rough.", "Through its 6 F, Hg shares edges with 2 Hg. That count leaves out Rb.", "The magnetic order is undecided, since the lowest states are too close to rank with confidence.", "It has no gap, as the valence and conduction bands overlap, by at least 0.06 eV.", "With spin–orbit coupling it has no gap, as the valence and conduction bands, of both spins together, overlap by at least 0.06 eV. Without it there is none, as they overlap by at least 0.06 eV. The two overlaps come from different k-points, so a change in them needn't all be the coupling's."]}, "run_times": {"relaxation_and_ground_state": ["The learned potential PET-MAD, first guess at the structure, which DFT may not use (19 atoms): 21 s on 4 vCPUs (AMD EPYC).", "r²SCAN single point, 3 runs (19 atoms): from 27 s (72 k-points, light settings) to 50 s (3×3×3 k-mesh, spin-polarised) on 4 vCPUs (Intel Xeon), summing to 2.0 min.", "r²SCAN single point, 26 runs (spin-polarised): from 10 s (19 atoms, 72 k-points, light settings) to 4.0 min (38 atoms, 144 k-points) on 16 vCPUs, summing to 22 min.", "r²SCAN relaxation, 3 runs (spin-polarised): from 10 s (19 atoms, 36 k-points, 6 steps) to 2.0 min (38 atoms, 144 k-points, 5 steps) on 16 vCPUs, summing to 2.7 min.", "r²SCAN single point, 2 runs (19 atoms, 72 k-points, spin-polarised, light settings): 50 to 74 s each on 16 vCPUs (Intel Xeon).", "r²SCAN single point with band energies, 4 runs (19 atoms, 288 k-points, spin-polarised): from 18 s (bands at 5 k-points) to 31 s (bands at 185 k-points) on 16 vCPUs (AMD EPYC), summing to 96 s.", "r²SCAN single point with density of states (19 atoms, 50 k-points, 400-point k-mesh for the density of states, spin-polarised): 18 s on 16 vCPUs (AMD EPYC).", "r²SCAN+SOC single point with density of states (19 atoms, 50 k-points, 400-point k-mesh for the density of states): 77 s on 16 vCPUs (AMD EPYC).", "r²SCAN+SOC single point with band energies (19 atoms, 50 k-points, bands at 18 k-points): 65 s on 16 vCPUs (Intel Xeon).", "Together these used 8.4 vCPU-hours."]}}